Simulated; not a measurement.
{"formula": "Rb2MnTe2", "space_group": "Ibam", "property": "phonon spectrum", "method": {"name": "harmonic phonons by finite displacements in r²SCAN+rVV10", "program": "The DFT code for the forces and phonopy 4.13 for the interpolation, with our own scripts for the force constants and sums", "known_error": "In our tests of r²SCAN on magnetic insulators, mostly with a U, the highest optical frequency at Γ, without any longitudinal shift, was typically 1% from the measured one and at worst 35% (17 crystals), and the entropy, which lacks the spins' part, up to 22% too low (4)."}, "notes": ["The force constants are from frozen waves at 5 distinct wavevectors, on a superlattice that is at least 13 Å across.", "The LO–TO splitting is from Born charges and ε∞ found by perturbation theory with PBEsol+U, on the crystal as relaxed in PBEsol+U, with a U of 3.9 eV on Mn, so the longitudinal modes and the highest frequency are less sure than the rest.", "The optical frequencies at Γ are without the shift of the longitudinal modes.", "The sums over the modes are given whether or not the crystal survives to each temperature, and leave out anharmonicity, thermal expansion and the spins' part.", "An instability between the calculated wavevectors could be missed, as could a weak one to a uniform strain.", "The Debye temperature is that of a Debye spectrum with the same mean frequency, and can lie far from the usual one, which rests on the sound waves.", "The dispersion's lines are in the reciprocal axes of the conventional cell, and run from Γ up to the wave that doubles the primitive cell. A point with * is interpolated, which is least sure for the lowest branches, and can make a real mode imaginary. At ζ = 0 the longitudinal modes have their shift for that direction.", "Wavevectors q are in the reciprocal axes of the conventional cell. After ≡ comes the shortest equivalent one.", "The values leave out spin–orbit coupling.", "The remaining notes are on the crystal's structure and ground state.", "Without a U, the gap in r²SCAN+rVV10 of a compound with moments on an open d shell can be several times too narrow.", "With spin–orbit coupling a gap in r²SCAN+rVV10 is usually too narrow, so it needn't be nearer the real one than the gap without.", "r²SCAN+rVV10 can choose the wrong magnetic order, or give one to a crystal that really has none."], "values": {"has_imaginary_modes": false, "highest_frequency_cm-1": 201, "optical_frequencies_at_gamma_cm-1": [43, 50, 56, 56, 58, 60, 65, 69, 70, 70, 71, 74, 80, 82, 85, 86, 90, 90, 91, 115, 128, 161, 162, 175, 188, 192, 196], "highest_longitudinal_frequency_at_gamma_cm-1": 201, "frequencies_at_zone_boundary_cm-1": {"q = (0, 0, 1) ≡ (0, 1, 0)": [13, 15, 19, 44, 47, 54, 59, 60, 64, 64, 68, 72, 75, 75, 81, 81, 83, 83, 84, 85, 88, 89, 115, 131, 160, 162, 175, 191, 196, 201], "q = (1/2, 1/2, 0)": [24, 30, 33, 44, 46, 48, 54, 61, 62, 63, 64, 66, 74, 78, 79, 81, 84, 85, 85, 88, 90, 94, 115, 131, 160, 162, 175, 191, 196, 198], "q = (0, 1/2, 1/2)": [35, 35, 43, 43, 49, 49, 59, 59, 62, 62, 69, 69, 75, 75, 77, 77, 81, 81, 85, 85, 88, 88, 124, 124, 164, 164, 188, 188, 194, 194], "q = (1/2, 0, 1/2)": [36, 36, 43, 43, 50, 50, 58, 58, 62, 62, 65, 65, 71, 71, 79, 79, 83, 83, 86, 86, 91, 91, 124, 124, 164, 164, 190, 190, 192, 192]}, "dispersion_cm-1": {"(ζ, 0, 0)": {"ζ = 0": [0, 0, 0, 43, 50, 56, 56, 58, 59, 65, 69, 70, 71, 74, 76, 80, 82, 85, 86, 90, 91, 102, 115, 128, 161, 162, 175, 192, 196, 196], "ζ = 1/2*": [24, 25, 37, 43, 46, 49, 55, 56, 60, 65, 66, 70, 73, 76, 77, 81, 84, 85, 88, 89, 90, 93, 115, 131, 161, 162, 175, 192, 194, 198], "ζ = 1": [13, 15, 19, 44, 47, 54, 59, 60, 64, 64, 68, 72, 75, 75, 81, 81, 83, 83, 84, 85, 88, 89, 115, 131, 160, 162, 175, 191, 196, 201]}, "(0, ζ, 0)": {"ζ = 0": [0, 0, 0, 43, 50, 56, 56, 58, 61, 65, 69, 70, 71, 71, 74, 80, 82, 85, 86, 90, 91, 104, 115, 128, 161, 162, 175, 188, 196, 201], "ζ = 1/2*": [9, 11, 30, 33, 50, 53, 55, 62, 63, 65, 67, 70, 73, 73, 80, 81, 83, 83, 84, 87, 90, 98, 115, 130, 160, 162, 175, 189, 196, 201], "ζ = 1": [13, 15, 19, 44, 47, 54, 59, 60, 64, 64, 68, 72, 75, 75, 81, 81, 83, 83, 84, 85, 88, 89, 115, 131, 160, 162, 175, 191, 196, 201]}, "(0, 0, ζ)": {"ζ = 0": [0, 0, 0, 43, 50, 56, 56, 58, 59, 65, 69, 70, 70, 71, 74, 82, 85, 86, 89, 90, 90, 91, 115, 128, 161, 162, 188, 192, 196, 199], "ζ = 1/2*": [29, 33, 40, 45, 55, 56, 58, 59, 62, 63, 63, 70, 71, 76, 78, 79, 82, 84, 84, 84, 87, 87, 124, 124, 164, 164, 189, 190, 191, 196], "ζ = 1": [13, 15, 19, 44, 47, 54, 59, 60, 64, 64, 68, 72, 75, 75, 81, 81, 83, 83, 84, 85, 88, 89, 115, 131, 160, 162, 175, 191, 196, 201]}}, "density_of_states": {"bin_width_cm-1": 20, "percent_of_modes": [1, 8, 16, 26, 21, 3, 4, 0, 8, 12, 0]}, "mean_frequency_cm-1": 92, "mean_frequency_by_element_cm-1": {"Rb": 69, "Mn": 154, "Te": 84}, "debye_temperature_of_the_mean_frequency_K": 177, "widest_gap_cm-1": 29, "branch_groups": [{"branches": 22, "range_cm-1": [0, 104], "kinetic_energy_percent": {"Rb": 54, "Te": 40}}, {"branches": 2, "range_cm-1": [115, 131], "kinetic_energy_percent": {"Te": 94}}, {"branches": 2, "range_cm-1": [160, 164], "kinetic_energy_percent": {"Mn": 78, "Te": 20}}, {"branches": 4, "range_cm-1": [175, 201], "kinetic_energy_percent": {"Mn": 76, "Te": 23}}], "zero_point_energy_meV_per_atom": 17.2, "vibrational_free_energy_meV_per_atom": {"50 K": 15, "100 K": 6, "200 K": -28, "298 K": -73, "600 K": -256, "1000 K": -560}, "vibrational_entropy_J_per_K_mol_atoms": {"50 K": 10.9, "100 K": 23.7, "200 K": 39.4, "298 K": 49.1, "600 K": 66.3, "1000 K": 79.0}, "isochoric_heat_capacity_J_per_K_mol_atoms": {"50 K": 15.0, "100 K": 21.1, "200 K": 23.8, "298 K": 24.4, "600 K": 24.8, "1000 K": 24.9}, "isochoric_specific_heat_at_298_K_J_per_g_K": 0.254, "mean_on_site_force_constant_N_per_m": {"Rb": 26, "Mn": 86, "Te": 69}, "rms_displacement_along_one_axis_at_298_K_Å": {"Rb": 0.169, "Mn": 0.141, "Te": 0.152}, "rms_displacement_along_one_axis_at_0_K_Å": {"Rb": 0.057, "Mn": 0.052, "Te": 0.047}, "rms_displacement_by_axis_at_298_K_Å": {"Rb": {"a": 0.175, "b": 0.172, "c": 0.16}, "Mn": {"a": 0.142, "b": 0.144, "c": 0.136}, "Te": {"a": 0.164, "b": 0.155, "c": 0.137}}}, "structure": {"cell": {"a": 7.63, "b": 14.612, "c": 6.951}, "sites": [["Rb", "8j", 0.173, 0.3558, 0], ["Mn", "4a", 0, 0, 0.25], ["Te", "8j", 0.1921, 0.105, 0]], "relaxed_in": "r²SCAN+rVV10", "starting_structure": "a measured one from the Crystallography Open Database"}, "ground_state": {"method": "r²SCAN+rVV10", "program": "dft", "energy_above_hull_meV_per_atom": 0, "magnetic_order": "antiferromagnetic"}, "notes_on_the_results": {"notes": ["The zone's boundary is listed only where a wave doubles the cell. The softest mode there has 55% of its kinetic energy on Te, 33% on Rb and 12% on Mn, and moves the atoms mostly along c.", "The forces are those of its calculated antiferromagnetic order at 0 K."]}, "run_times": {"this_property": ["r²SCAN+rVV10 single point (10 atoms, 4×4×4 k-mesh, spin-polarised): 48 s on 4 vCPUs (AMD EPYC).", "r²SCAN+rVV10 single point, 41 runs (spin-polarised): from 19 s (10 atoms, 4×4×4 k-mesh) to 67 s (20 atoms, 32 k-points) on 16 vCPUs (AMD EPYC), summing to 27 min.", "PBEsol+U single point (10 atoms, 32 k-points, spin-polarised): 15 s on 4 vCPUs (AMD EPYC).", "PBEsol+U relaxation (10 atoms, 32 k-points, spin-polarised, 5 steps): 27 s on 4 vCPUs (AMD EPYC).", "PBEsol+U relaxation (10 atoms, 120 k-points, spin-polarised, 2 steps): 13 s on 16 vCPUs (AMD EPYC).", "PBEsol+U single point with band energies (10 atoms, 120 k-points, bands at 30 k-points, spin-polarised): 15 s on 16 vCPUs (AMD EPYC).", "PBEsol+U single point with band energies (10 atoms, 120 k-points, bands at 8 k-points, spin-polarised): 33 s on 4 vCPUs (AMD EPYC).", "PBEsol+U DFPT permittivity and Born charges with their ground state (10 atoms, 48 k-points, further k-points of its own for the field's response, spin-polarised): 44 s on 16 vCPUs (AMD EPYC).", "phonopy, phonon spectrum and thermal properties from given force constants (10 atoms): 3 s on 4 vCPUs (AMD EPYC).", "phonopy, phonon density of states from given force constants (10 atoms): 3 s on 4 vCPUs (AMD EPYC).", "phonopy, phonon dispersion from given force constants (10 atoms): 2 s on 4 vCPUs (AMD EPYC).", "Together these used 7.7 vCPU-hours."]}}